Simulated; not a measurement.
{"formula": "Mg3Ga4Al7", "space_group": "C2/m", "property": "optical response and colour of a metal", "method": {"name": "r²SCAN", "program": "dft", "known_error": "In our tests on 21 metals, its reflectance near 633 nm missed the measured one by 4 percentage points in the median, but by 19 to 28 in copper, TiN and AuAl₂, and in an earlier test by 38 in VN."}, "notes": ["The spectrum is that of independent particles, without local fields or spin–orbit coupling. The free electrons' damping isn't calculated, but taken as 0.1 eV. The transitions between bands are smeared by 0.1 eV, and their lifetimes, which would smooth peaks and dips, are left out.", "A reflectance is a flat surface's at normal incidence, and the colour is that of its mirror reflection in daylight. They and ε are means over polarisations. The film is free-standing and has that mean ε, and the sunlight is AM1.5G. The sphere is far smaller than the wavelength, and a value for a range is a mean over photon energy. The dip is the lowest clear local minimum from 390 to 750 nm, and its place is only rough.", "The lowest plasmon is taken as the first energy at which ε₁ rises through zero with an ε₂ under 2, or under 5 if that zero is sharp. The strongest peak of energy loss can lie far higher. Over 8 eV ε₁ often grazes zero, so the plasmon can be many eV wide, and another zero could have counted. Its energy hasn't been tested against measurement."], "structure": {"cell": {"a": 15.709, "b": 4.016, "c": 9.47, "beta": 121.56}, "sites": [["Mg", "2a", 0, 0, 0], ["Mg", "4i", 0.3244, 0, 0.3177], ["Ga", "4i", 0.1037, 0, 0.8254], ["Ga", "4i", 0.3335, 0, 0.7445], ["Al", "2c", 0, 0, 0.5], ["Al", "4i", 0.1703, 0, 0.4403], ["Al", "4i", 0.3031, 0, 0.9783], ["Al", "4i", 0.4761, 0, 0.6863]], "relaxed_in": "r²SCAN", "starting_structure": "a calculated one from the Alexandria database"}, "values": {"unscreened_plasma_energy_of_free_electrons_eV": 5.23, "least_unscreened_plasma_energy_over_polarisations_eV": 3.97, "polarisation_of_plasmon_and_onset": "in the direction in which the crystal conducts best", "lowest_plasmon_eV": 14.3, "interband_onset_eV": null, "reflectance_percent": {"450 nm": 80, "550 nm": 74, "633 nm": 70, "650 nm": 71}, "permittivity_at_633_nm": {"ε1": -17, "ε2": 38}, "dip_in_reflectance": {"wavelength_nm": 620, "reflectance_percent": 70}, "interband_ε2": {"0.5 eV": 109, "0.75 eV": 100, "1 eV": 81, "1.25 eV": 64, "1.5 eV": 54, "2 eV": 38, "3 eV": 16, "5 eV": 2.7}, "plasmonic_quality_−ε1/ε2_at_633_nm": 0.45, "colour_CIELAB": {"L*": 89, "a*": -2, "b*": -4, "C*": 5}, "sunlight_absorbed_by_an_opaque_piece_percent": 24, "daylight_through_a_10_nm_film_percent": 8, "width_of_hyperbolic_range_eV": 0.0, "absorption_of_a_small_sphere_in_water_um2_per_um3": {"400 to 700 nm": 5.7, "700 to 1350 nm": 2.4}, "mean_interband_ε2_from_800_to_2500_nm": 80}, "ground_state": {"method": "r²SCAN", "program": "dft", "energy_above_hull_meV_per_atom": 68, "magnetic_order": "none"}, "notes_on_the_results": {"notes": ["The free electrons' plasma energy is 5.23 eV (6.6 along b, 4.8 nearly perpendicular to the bc plane and 4.0 at 5° from c). The plasmon is given for light polarised in the direction in which the crystal conducts best. That polarisation's ε₁ first rises through zero at 1.95 eV, but with an ε₂ of 27 that is too damped to count as a plasmon. The lowest zero that is sharp, or has little loss, is the plasmon at 14.30 eV.", "For light polarised in the direction in which the crystal conducts best, the ε₂ of the transitions between bands is already over 1 at 0.3 eV, the lowest energy that is looked at, so no onset is given. A clear window, in which it stays under 1 just above the plasmon, is looked for only where the plasmon lies under 5 eV.", "At 633 nm, by axis, ε is −37 + 43i nearly perpendicular to the bc plane, −16 + 45i at 4° from c and 0.75 + 27i along b. Depending on the polarisation, the reflectance runs from 58 to 80%, a contrast of 22 points.", "The absorption of a small sphere of it in water has no strong, clear peak between 0.5 and 5 eV, but rises to 46 μm² per μm³ by 5 eV. The sphere's plasmon needs ε₁ near −3.5 and a small ε₂.", "From 0.46 eV to 1.01 eV, ε₁ is negative for one polarisation and positive for another, and that is the widest of several such stretches. But to count as hyperbolic it has to be larger in size than ε₂ in both, and no such range is 0.05 eV wide. Within that stretch it comes nearest at 0.68 eV, where ε is −86 + 87i along b and 34 + 101i nearly perpendicular to the ab plane."]}, "run_times": {"this_property": ["r²SCAN single point with independent-particle optics (14 atoms, 288 k-points, 129 bands, k·p interpolation between the k-points): 64 s on 16 vCPUs (AMD EPYC)."]}}